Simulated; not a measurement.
{"formula": "SrCu2S2", "space_group": "Pnma", "property": "large polarons", "method": {"name": "r²SCAN, by Fröhlich's model and Feynman's solution of it, from the band masses, the Born charges and the vibrations at Γ", "program": "our DFT code", "known_error": "In our tests on six simple semiconductors and halides, the electrons' coupling lay within 20% of the value that follows from measurements in five (listed by Devreese, arXiv:cond-mat/0004497) and was half of it in CuCl (whose measured phonon we took from memory), and holes, edges of d or f bands and compounds of Pb, Bi or Po weren't tested."}, "notes": ["Masses are in electron masses, at the polar phonons' energy from each band edge, and α is the Fröhlich coupling. The model leaves out short-range forces, which can trap a carrier whatever its α.", "The remaining notes are on the crystal's structure and ground state.", "r²SCAN puts Cu's and Ag's filled d levels too high, so such a compound's gap is typically 0.6 to 1.1 eV too narrow, and can close."], "caution": "Some of these results are doubtful; see the notes after them.", "values": {"electron_frohlich_coupling": 0.732, "electron_polaron_binding_meV": 21, "electron_polaron_mass_m_e": 0.3, "hole_frohlich_coupling": 1.35, "hole_polaron_binding_meV": 39, "hole_polaron_mass_m_e": 1.0, "mean_longitudinal_polar_phonon_meV": 28}, "structure": {"cell": {"a": 9.212, "b": 3.893, "c": 10.034}, "sites": [["Sr", "4c", 0.249, 0.25, 0.1843], ["Cu", "4c", 0.0536, 0.25, 0.9005], ["Cu", "4c", 0.0757, 0.25, 0.4557], ["S", "4c", 0.3298, 0.25, 0.4692], ["S", "4c", 0.4812, 0.25, 0.8228]], "relaxed_in": "r²SCAN", "starting_structure": "a calculated one from the Open Quantum Materials Database"}, "ground_state": {"method": "r²SCAN", "program": "our DFT code", "energy_above_hull_meV_per_atom": 12, "magnetic_order": "none"}, "notes_on_the_results": {"notes": ["ε∞ is 7.73 and ε₀ is 15.2, and 1/ε∞ − 1/ε₀, as a mean over directions, is 0.0636. The longitudinal polar modes that screen most lie between 22 and 34 meV.", "Electrons, at Γ: the conductivity mass is 0.27, and α uses ⟨√m⟩² = 0.27. Summed over the polar modes, α is 0.73, and with a mean phonon of 28 meV the length √(ħ/2mω) is 22.3 Å. The polaron is bound by 20.9 meV, and its mass is 0.30.", "Holes, at Γ: the conductivity mass is 0.70, and α uses ⟨√m⟩² = 0.94. Summed over the polar modes, α is 1.35, and with a mean phonon of 28 meV the length √(ħ/2mω) is 11.9 Å. The polaron is bound by 39.2 meV, and its mass is 1.0. With the band's anisotropy, the coupling is taken to add to the polaron's mass as α = 1.90 would in a round band. By direction and band, the masses run from about 0.28 to 2.2 or more, so one mass stands for them only roughly.", "With so narrow a calculated gap, ε∞ and a light band's mass can be far off, and the polarons' values with them.", "The remaining notes are on the crystal's structure and ground state.", "An estimate puts this formula's other structure higher. It rests on a stored DFT result in VASP's r²SCAN+rVV10, shifted by a fit to the scale of our DFT code's r²SCAN. Only the shift depends on a structure that a learned potential relaxed."]}, "run_times": {"this_property": ["Our DFT code, r²SCAN DFPT Γ-point phonons, permittivity and Born charges with their ground state (20 atoms, 72 k-points, further k-points of its own for the field's response): 1.8 min on 16 vCPUs (AMD EPYC).", "Our DFT code, r²SCAN single point with band energies (20 atoms, 36 k-points, bands at 56 k-points): 19 s on 16 vCPUs (AMD EPYC).", "Together these used 33 vCPU-minutes."]}}